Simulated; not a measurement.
{"material": "amorphous Mg₀.₆Nb₀.₄O₁.₆ on GaN", "family": "amorphous insulators on GaN and silicon carbide", "design": {"channel": "GaN", "host": "Mg", "guest": "Nb", "share": 0.4, "nitrogen": 0}, "what": "one cell of amorphous Mg₀.₆Nb₀.₄O₁.₆", "formula": "Mg27Nb18O72", "method": "Quenched from the melt with the learned potential PET-MAD, which also gave the vibrations, and relaxed with its cell in r²SCAN (our DFT code). The gap with vibrations is from one snapshot, so its difference from the gap at rest is noisy. A gap is at Γ. It passes over one filled level for every 20 anions, and up to as many empty ones that are spread over fewer than ten atoms. The optical permittivity is from r²SCAN in VASP.", "check_against_measurements": {"summary": "Barriers for holes were compared with 18 photoemission values from three groups, mostly of simple oxides on GaN. A change of insulator within one group's values was 0.63 eV off, against 1.03 eV for predicting no change, but among the metal oxides alone it was hardly better than predicting no change. Barriers for electrons failed the same check (1.6 eV off, no better than no change), and oxynitrides, the interface's own dipole and the other properties are unchecked.", "properties": {"barrier for holes": {"bar": "missed, with an error in a change of 0.63 eV, where 0.5 was allowed and predicting no change gives 1.03", "least_change_taken_as_resolved": "0.65 eV"}}, "failed": {"barrier for electrons": "an error in a change of 1.63 eV, against a bar of 0.50 and 1.60 for predicting no change"}}, "known_limit": "Against 12 measured cases on GaN and SiC, ten of this method's conduction edges were within about 0.8 eV, as often high as low. MgO's was about 3 eV too low, and that of an oxide of Al and Ti 1.5 eV too high. So a change in the barrier for electrons between insulators was no better than predicting none.", "caveats": ["By our own rule, a cell is partly crystallised if its cations' strongest Bragg peak is over half a perfect crystal's. Glassy ones have 0.15 to 0.4 of it, and some lie between.", "The hybrid's gaps of these glasses can miss those of real films by about 2 eV either way. Silica's is 9.9 eV against a measured 8.9 (Afanas'ev and Stesmans, 2000), and MgO's barriers on GaN are 2.3 eV for holes and 0.1 for electrons, against a measured 1.2 and 2.8 (Supardan and colleagues, 2019)."], "quench_ps": 15.3, "partly_crystallised": false, "density_g_cm3": 3.761, "optical_permittivity_zz": 3.41, "gap_ev": {"r2scan": 4.254, "hse06": 5.374, "dielectric_dependent_pbe0": 6.565, "dielectric_dependent_pbe0_with_vibrations": 6.31}, "cations": {"Mg": {"anions_around": 4.852, "median_bond_angstrom": 2.041}, "Nb": {"anions_around": 5.389, "median_bond_angstrom": 1.912}}, "largest_force_left_ev_angstrom": 0.053, "structure_from_learned_potential": {"lattice_angstrom": [[11.544, 0.0, 0.0], [0.0, 11.544, 0.0], [0.0, 0.0, 11.544]], "sites_fractional": [["O", 0.6938, 0.6077, 0.3937], ["O", 0.039, 0.5913, 0.2788], ["O", 0.5645, 0.5588, 0.7812], ["O", 0.4155, 0.1505, 0.5791], ["Mg", 0.2489, 0.1983, 0.5919], ["Mg", 0.5918, 0.6141, 0.6244], ["Mg", 0.6926, 0.1078, 0.0624], ["Mg", 0.9033, 0.7943, 0.8586], ["O", 0.2657, 0.0867, 0.4228], ["O", 0.3857, 0.8529, 0.0799], ["O", 0.4931, 0.8091, 0.8651], ["Mg", 0.3582, 0.5913, 0.238], ["Nb", 0.3584, 0.4788, 0.5297], ["O", 0.6048, 0.4811, 0.2002], ["Mg", 0.4649, 0.6413, 0.8903], ["Nb", 0.3086, 0.7691, 0.4639], ["Mg", 0.2235, 0.7615, 0.0004], ["O", 0.3511, 0.443, 0.6914], ["O", 0.0672, 0.7175, 0.9137], ["Mg", 0.2877, 0.3626, 0.3077], ["O", 0.984, 0.2931, 0.1008], ["Mg", 0.5978, 0.366, 0.0752], ["O", 0.1705, 0.4799, 0.8798], ["Mg", 0.1019, 0.3905, 0.4843], ["O", 0.9174, 0.6848, 0.4536], ["O", 0.2336, 0.2938, 0.9898], ["Mg", 0.9297, 0.0303, 0.2867], ["Nb", 0.4176, 0.1298, 0.1523], ["O", 0.3275, 0.072, 0.0284], ["O", 0.5284, 0.4682, 0.5535], ["O", 0.6152, 0.6461, 0.9961], ["O", 0.9972, 0.5191, 0.0545], ["O", 0.1912, 0.2172, 0.7483], ["Mg", 0.0231, 0.9098, 0.55], ["O", 0.7581, 0.3923, 0.7523], ["O", 0.8623, 0.6046, 0.8497], ["O", 0.1536, 0.7771, 0.1499], ["O", 0.6569, 0.3226, 0.3818], ["O", 0.8638, 0.176, 0.3784], ["Mg", 0.4839, 0.8578, 0.2275], ["Nb", 0.0146, 0.5654, 0.9067], ["Nb", 0.5129, 0.1053, 0.6967], ["O", 0.2648, 0.6859, 0.7538], ["Nb", 0.7851, 0.2924, 0.2991], ["O", 0.5579, 0.9811, 0.5872], ["O", 0.3972, 0.6542, 0.534], ["O", 0.9264, 0.3912, 0.5517], ["O", 0.7328, 0.823, 0.7967], ["Nb", 0.0877, 0.7431, 0.2849], ["O", 0.2854, 0.3392, 0.4859], ["Nb", 0.8636, 0.3219, 0.9952], ["Mg", 0.0367, 0.428, 0.2034], ["Nb", 0.4262, 0.9308, 0.9471], ["O", 0.792, 0.1899, 0.9359], ["O", 0.7993, 0.0126, 0.1701], ["O", 0.4047, 0.4786, 0.3587], ["O", 0.4109, 0.8642, 0.3919], ["O", 0.4533, 0.4198, 0.9834], ["Nb", 0.2019, 0.8282, 0.7339], ["Mg", 0.0532, 0.6557, 0.5606], ["O", 0.8266, 0.824, 0.012], ["Nb", 0.0211, 0.0808, 0.7797], ["O", 0.9437, 0.9561, 0.8293], ["Mg", 0.268, 0.1457, 0.8829], ["O", 0.2645, 0.466, 0.1641], ["O", 0.9045, 0.1676, 0.6991], ["O", 0.957, 0.3754, 0.8694], ["O", 0.3149, 0.2224, 0.2247], ["Nb", 0.8027, 0.8495, 0.1674], ["O", 0.5737, 0.2498, 0.7405], ["O", 0.2915, 0.867, 0.6031], ["O", 0.6383, 0.7719, 0.5791], ["Mg", 0.5194, 0.4076, 0.7209], ["Mg", 0.8681, 0.5813, 0.3176], ["O", 0.7469, 0.2575, 0.1457], ["O", 0.6386, 0.8257, 0.1446], ["Mg", 0.927, 0.2109, 0.537], ["O", 0.7911, 0.6653, 0.1908], ["O", 0.0917, 0.2246, 0.5212], ["O", 0.3236, 0.6183, 0.9884], ["O", 0.2526, 0.8906, 0.8811], ["O", 0.8803, 0.4208, 0.2889], ["Mg", 0.4306, 0.0279, 0.4469], ["Mg", 0.1169, 0.3143, 0.8615], ["Nb", 0.7032, 0.9086, 0.6652], ["Mg", 0.1197, 0.1857, 0.0858], ["Mg", 0.704, 0.542, 0.8768], ["Mg", 0.5776, 0.4714, 0.3816], ["O", 0.4091, 0.0609, 0.8137], ["O", 0.027, 0.5436, 0.7091], ["O", 0.8355, 0.8935, 0.5756], ["Nb", 0.6319, 0.635, 0.1585], ["Mg", 0.7481, 0.2155, 0.771], ["O", 0.7447, 0.8423, 0.3514], ["O", 0.0779, 0.0987, 0.2228], ["Mg", 0.2055, 0.5316, 0.7203], ["O", 0.5736, 0.9893, 0.991], ["O", 0.1271, 0.7959, 0.4509], ["O", 0.4777, 0.0316, 0.265], ["O", 0.2572, 0.6874, 0.3284], ["O", 0.6823, 0.0566, 0.7409], ["Mg", 0.6545, 0.8246, 0.9532], ["Nb", 0.8701, 0.4797, 0.677], ["O", 0.023, 0.0308, 0.4317], ["O", 0.0826, 0.1373, 0.9236], ["O", 0.0545, 0.784, 0.6741], ["Nb", 0.1287, 0.1456, 0.3732], ["O", 0.541, 0.2076, 0.0883], ["O", 0.1189, 0.3252, 0.321], ["Nb", 0.2997, 0.4514, 0.0063], ["Nb", 0.7603, 0.7375, 0.4663], ["O", 0.7406, 0.4292, 0.9988], ["O", 0.1858, 0.5392, 0.5406], ["O", 0.1155, 0.9996, 0.6763], ["O", 0.7756, 0.5914, 0.6162], ["O", 0.9546, 0.8483, 0.2544], ["O", 0.4949, 0.6849, 0.2308]]}, "structure_after_r2scan": {"lattice_angstrom": [[11.11, 0.148, -0.191], [0.148, 11.872, 0.093], [-0.191, 0.093, 11.658]], "sites_fractional": [["O", 0.6908, 0.6088, 0.3909], ["O", 0.0409, 0.5874, 0.2848], ["O", 0.556, 0.5634, 0.7804], ["O", 0.4128, 0.1436, 0.5765], ["Mg", 0.2517, 0.2118, 0.5962], ["Mg", 0.5792, 0.6191, 0.6241], ["Mg", 0.7004, 0.1059, 0.0551], ["Mg", 0.9062, 0.8106, 0.8706], ["O", 0.2724, 0.0976, 0.403], ["O", 0.3742, 0.8559, 0.0828], ["O", 0.4835, 0.8127, 0.8709], ["Mg", 0.3494, 0.5884, 0.2376], ["Nb", 0.3613, 0.4781, 0.5298], ["O", 0.61, 0.4831, 0.1981], ["Mg", 0.4412, 0.6494, 0.8747], ["Nb", 0.3135, 0.7696, 0.4687], ["Mg", 0.2204, 0.762, 0.0094], ["O", 0.3603, 0.4394, 0.6884], ["O", 0.0616, 0.7186, 0.9107], ["Mg", 0.293, 0.3578, 0.3113], ["O", 0.9924, 0.3027, 0.0916], ["Mg", 0.6, 0.3618, 0.0816], ["O", 0.1735, 0.4799, 0.876], ["Mg", 0.1001, 0.3903, 0.4789], ["O", 0.9166, 0.6839, 0.4524], ["O", 0.2337, 0.2972, 0.9885], ["Mg", 0.9333, 0.0243, 0.2825], ["Nb", 0.4282, 0.1289, 0.151], ["O", 0.3237, 0.0758, 0.0316], ["O", 0.5385, 0.4678, 0.5525], ["O", 0.6106, 0.6492, 0.9983], ["O", 0.0064, 0.5219, 0.0475], ["O", 0.1902, 0.2209, 0.7482], ["Mg", 0.0269, 0.9102, 0.549], ["O", 0.7415, 0.3845, 0.7364], ["O", 0.8525, 0.5937, 0.8448], ["O", 0.1442, 0.7647, 0.154], ["O", 0.662, 0.3226, 0.3742], ["O", 0.8816, 0.1844, 0.3766], ["Mg", 0.4781, 0.855, 0.2307], ["Nb", 0.0138, 0.569, 0.9008], ["Nb", 0.5089, 0.098, 0.7001], ["O", 0.2803, 0.6815, 0.7657], ["Nb", 0.7945, 0.2961, 0.2931], ["O", 0.5532, 0.9752, 0.5894], ["O", 0.4061, 0.6519, 0.5382], ["O", 0.9285, 0.3966, 0.5565], ["O", 0.7329, 0.8242, 0.7998], ["Nb", 0.0863, 0.7352, 0.2915], ["O", 0.2871, 0.3425, 0.4877], ["Nb", 0.8631, 0.3214, 0.9878], ["Mg", 0.0482, 0.4338, 0.1974], ["Nb", 0.4178, 0.9324, 0.9523], ["O", 0.795, 0.19, 0.9318], ["O", 0.794, 0.0081, 0.1722], ["O", 0.4039, 0.4788, 0.3602], ["O", 0.4092, 0.866, 0.3934], ["O", 0.4514, 0.4177, 0.9964], ["Nb", 0.2082, 0.8232, 0.7378], ["Mg", 0.0505, 0.6547, 0.5659], ["O", 0.8261, 0.8259, 0.0185], ["Nb", 0.0266, 0.0808, 0.7788], ["O", 0.9425, 0.9642, 0.8301], ["Mg", 0.276, 0.1589, 0.8859], ["O", 0.2501, 0.4637, 0.1689], ["O", 0.9048, 0.1694, 0.6962], ["O", 0.9491, 0.3804, 0.8592], ["O", 0.3422, 0.2363, 0.2183], ["Nb", 0.7963, 0.8481, 0.1718], ["O", 0.5632, 0.2399, 0.7423], ["O", 0.3005, 0.8575, 0.6099], ["O", 0.6367, 0.7712, 0.5803], ["Mg", 0.5449, 0.4061, 0.7171], ["Mg", 0.8664, 0.5776, 0.3229], ["O", 0.758, 0.2583, 0.1408], ["O", 0.6294, 0.8219, 0.1417], ["Mg", 0.9238, 0.226, 0.5415], ["O", 0.7926, 0.6681, 0.1944], ["O", 0.0923, 0.2246, 0.5191], ["O", 0.3192, 0.6155, 0.0001], ["O", 0.2424, 0.8864, 0.8849], ["O", 0.8846, 0.4235, 0.2845], ["Mg", 0.434, 0.0261, 0.4437], ["Mg", 0.1149, 0.3195, 0.8561], ["Nb", 0.7042, 0.9045, 0.6637], ["Mg", 0.1248, 0.1859, 0.0816], ["Mg", 0.6921, 0.5506, 0.8872], ["Mg", 0.583, 0.4717, 0.3823], ["O", 0.401, 0.0559, 0.8145], ["O", 0.0264, 0.5469, 0.7102], ["O", 0.8374, 0.8888, 0.5735], ["Nb", 0.6274, 0.6353, 0.1595], ["Mg", 0.7456, 0.2099, 0.7671], ["O", 0.7293, 0.8393, 0.3503], ["O", 0.0733, 0.1058, 0.2181], ["Mg", 0.2134, 0.5329, 0.7211], ["O", 0.571, 0.9878, 0.9927], ["O", 0.1289, 0.7929, 0.4558], ["O", 0.4856, 0.0269, 0.2641], ["O", 0.2607, 0.6871, 0.3354], ["O", 0.6855, 0.0517, 0.736], ["Mg", 0.65, 0.8204, 0.954], ["Nb", 0.8638, 0.4769, 0.6818], ["O", 0.0315, 0.0236, 0.4275], ["O", 0.0845, 0.1399, 0.9211], ["O", 0.0601, 0.7821, 0.6738], ["Nb", 0.1212, 0.148, 0.3712], ["O", 0.5508, 0.2019, 0.0808], ["O", 0.1197, 0.322, 0.3194], ["Nb", 0.2942, 0.4519, 0.0137], ["Nb", 0.7535, 0.7363, 0.4645], ["O", 0.7342, 0.4253, 0.992], ["O", 0.1867, 0.5408, 0.5421], ["O", 0.1207, 0.9942, 0.6804], ["O", 0.7711, 0.5879, 0.6138], ["O", 0.9519, 0.8483, 0.2636], ["O", 0.4879, 0.6836, 0.2312]]}, "run_times": ["r²SCAN and HSE06 on the channel's crystal in our DFT code (4 atoms): 11 s on 16 vCPUs (Intel Xeon).", "melt, quench and vibrations of the glass with PET-MAD, 6 runs (117 atoms): 2,154 to 2,867 s each on 4 vCPUs (AMD EPYC).", "r²SCAN relaxation of the glass in our DFT code, 6 runs (117 atoms): 114 to 798 s each on 16 vCPUs (AMD EPYC, Intel Xeon).", "levels of the glass in our DFT code, once with HSE06 and twice with dielectric-dependent PBE0, 6 runs (117 atoms): 265 to 1,353 s each on 16 vCPUs (AMD EPYC, Intel Xeon).", "melt and quench of the insulator on the channel with PET-MAD, 10 runs (294 atoms): 858 to 2,534 s each on 16 vCPUs (AMD EPYC, Intel Xeon).", "r²SCAN relaxation of the stack in our DFT code, 10 runs (384 atoms): 367 to 1,174 s each on 16 vCPUs (AMD EPYC, Intel Xeon)."]}